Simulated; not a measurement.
{"formula": "C14H26CoO20S2", "space_group": "P-1", "property": "electric field gradients and quadrupole couplings", "method": {"name": "r²SCAN+U+rVV10 (U = 2.3 eV on Co)", "program": "dft", "known_error": "In our tests on 74 crystals, none a known magnet or with a U, 83 quadrupole couplings lay typically 10% from the measured ones, but small ones can be far off, and in four salts with nearly degenerate d orbitals Fe's Mössbauer splittings were mostly 1.6 to 3 times too large."}, "notes": ["The gradients are for atoms at rest. Vzz is the tensor's principal value of largest size. A coupling is the size of eQVzz/h, for the isotope's tabulated quadrupole moment Q (Stone, IAEA, INDC(NDS)-0833, 2021). A site's number counts its element's sites in the structure's order.", "The gradients are those of the magnetic state, whose order, uneven filling of the orbitals or slight distortion can give a site a gradient or an asymmetry that the structure's symmetry forbids. Where it makes a site's atoms differ, the largest is given. An NQR line leaves out the hyperfine field of that order, which would split it.", "Our tests had no ²H. Where water or a CH₃, NH₃ or NH₄ group turns, a measured coupling is an average, and can be far smaller.", "The remaining notes are on the crystal's structure and ground state.", "In our tests on oxides, the gap in r²SCAN with a U missed measured ones by 0.5 eV on average, and was about as often too wide as too narrow.", "r²SCAN+U+rVV10 can choose the wrong magnetic order, or give one to a crystal that really has none."], "caution": "Some of these results are doubtful; see the notes after them.", "values": {"sites": {"Co": {"Vzz_1e21_V_per_m2": 10.3, "asymmetry": 0.56, "Vzz_axis": "at 55° to its shortest bond (to O)", "isotope": "59Co", "quadrupole_coupling_size_MHz": 105, "highest_NQR_line_MHz": 21.7}, "H1": {"Vzz_1e21_V_per_m2": 2.72, "asymmetry": 0.09, "isotope": "2H", "quadrupole_coupling_size_MHz": 0.188, "highest_NQR_line_MHz": 0.145}, "H2": {"Vzz_1e21_V_per_m2": 3.35, "asymmetry": 0.12, "isotope": "2H", "quadrupole_coupling_size_MHz": 0.231, "highest_NQR_line_MHz": 0.18}, "H3": {"Vzz_1e21_V_per_m2": 2.93, "asymmetry": 0.06, "isotope": "2H", "quadrupole_coupling_size_MHz": 0.202, "highest_NQR_line_MHz": 0.155}, "H4": {"Vzz_1e21_V_per_m2": 3.23, "asymmetry": 0.11, "isotope": "2H", "quadrupole_coupling_size_MHz": 0.223, "highest_NQR_line_MHz": 0.174}, "H5": {"Vzz_1e21_V_per_m2": 3.48, "asymmetry": 0.13, "isotope": "2H", "quadrupole_coupling_size_MHz": 0.24, "highest_NQR_line_MHz": 0.188}, "H6": {"Vzz_1e21_V_per_m2": 2.88, "asymmetry": 0.05, "isotope": "2H", "quadrupole_coupling_size_MHz": 0.199, "highest_NQR_line_MHz": 0.152}, "H7": {"Vzz_1e21_V_per_m2": 3.57, "asymmetry": 0.15, "isotope": "2H", "quadrupole_coupling_size_MHz": 0.246, "highest_NQR_line_MHz": 0.194}, "H8": {"Vzz_1e21_V_per_m2": 2.95, "asymmetry": 0.17, "isotope": "2H", "quadrupole_coupling_size_MHz": 0.204, "highest_NQR_line_MHz": 0.162}, "H9": {"Vzz_1e21_V_per_m2": 3.28, "asymmetry": 0.15, "isotope": "2H", "quadrupole_coupling_size_MHz": 0.226, "highest_NQR_line_MHz": 0.178}, "H10": {"Vzz_1e21_V_per_m2": 2.84, "asymmetry": 0.04, "isotope": "2H", "quadrupole_coupling_size_MHz": 0.196, "highest_NQR_line_MHz": 0.149}, "H11": {"Vzz_1e21_V_per_m2": 3.69, "asymmetry": 0.11, "isotope": "2H", "quadrupole_coupling_size_MHz": 0.255, "highest_NQR_line_MHz": 0.198}, "H12": {"Vzz_1e21_V_per_m2": 3.76, "asymmetry": 0.13, "isotope": "2H", "quadrupole_coupling_size_MHz": 0.26, "highest_NQR_line_MHz": 0.203}, "H13": {"Vzz_1e21_V_per_m2": 3.57, "asymmetry": 0.11, "isotope": "2H", "quadrupole_coupling_size_MHz": 0.247, "highest_NQR_line_MHz": 0.192}, "C1": {"Vzz_1e21_V_per_m2": 2.08, "asymmetry": 0.27}, "C2": {"Vzz_1e21_V_per_m2": 3.49, "asymmetry": 0.17}, "C3": {"Vzz_1e21_V_per_m2": -3.56, "asymmetry": 0.46}, "C4": {"Vzz_1e21_V_per_m2": 3.53, "asymmetry": 0.81}, "C5": {"Vzz_1e21_V_per_m2": -1.68, "asymmetry": 0.43}, "C6": {"Vzz_1e21_V_per_m2": 3.52, "asymmetry": 0.18}, "C7": {"Vzz_1e21_V_per_m2": -1.01, "asymmetry": 0.79}, "O1": {"Vzz_1e21_V_per_m2": 12.9, "asymmetry": 0.16, "isotope": "17O", "quadrupole_coupling_size_MHz": 7.99, "highest_NQR_line_MHz": 2.39}, "O2": {"Vzz_1e21_V_per_m2": 12.4, "asymmetry": 0.09, "isotope": "17O", "quadrupole_coupling_size_MHz": 7.69, "highest_NQR_line_MHz": 2.3}, "O3": {"Vzz_1e21_V_per_m2": -14.6, "asymmetry": 0.6, "isotope": "17O", "quadrupole_coupling_size_MHz": 9.03, "highest_NQR_line_MHz": 2.55}, "O4": {"Vzz_1e21_V_per_m2": -11.8, "asymmetry": 0.83, "isotope": "17O", "quadrupole_coupling_size_MHz": 7.31, "highest_NQR_line_MHz": 1.99}, "O5": {"Vzz_1e21_V_per_m2": 13.0, "asymmetry": 0.18, "isotope": "17O", "quadrupole_coupling_size_MHz": 8.06, "highest_NQR_line_MHz": 2.4}, "O6": {"Vzz_1e21_V_per_m2": 13.8, "asymmetry": 0.48, "isotope": "17O", "quadrupole_coupling_size_MHz": 8.55, "highest_NQR_line_MHz": 2.46}, "O7": {"Vzz_1e21_V_per_m2": -14.7, "asymmetry": 0.62, "isotope": "17O", "quadrupole_coupling_size_MHz": 9.13, "highest_NQR_line_MHz": 2.57}, "O8": {"Vzz_1e21_V_per_m2": 12.4, "asymmetry": 0.16, "isotope": "17O", "quadrupole_coupling_size_MHz": 7.7, "highest_NQR_line_MHz": 2.3}, "O9": {"Vzz_1e21_V_per_m2": -12.8, "asymmetry": 0.85, "isotope": "17O", "quadrupole_coupling_size_MHz": 7.91, "highest_NQR_line_MHz": 2.14}, "O10": {"Vzz_1e21_V_per_m2": -12.3, "asymmetry": 0.5, "isotope": "17O", "quadrupole_coupling_size_MHz": 7.61, "highest_NQR_line_MHz": 2.19}, "S": {"Vzz_1e21_V_per_m2": -2.09, "asymmetry": 0.7, "isotope": "33S", "quadrupole_coupling_size_MHz": 3.51, "highest_NQR_line_MHz": 1.89}}}, "structure": {"cell": {"a": 6.894, "b": 6.958, "c": 13.657, "alpha": 91.68, "beta": 90.24, "gamma": 119.58}, "sites": [["Co", "1a", 0, 0, 0], ["H", "2i", 0.0972, 0.7327, 0.3452], ["H", "2i", 0.1036, 0.1352, 0.818], ["H", "2i", 0.0896, 0.2156, 0.3865], ["H", "2i", 0.1227, 0.9171, 0.8258], ["H", "2i", 0.2041, 0.4431, 0.0734], ["H", "2i", 0.1425, 0.6621, 0.5794], ["H", "2i", 0.1917, 0.4315, 0.9607], ["H", "2i", 0.2919, 0.1716, 0.6186], ["H", "2i", 0.3038, 0.8918, 0.081], ["H", "2i", 0.3361, 0.3276, 0.2437], ["H", "2i", 0.3699, 0.7237, 0.2043], ["H", "2i", 0.4126, 0.1493, 0.0883], ["H", "2i", 0.5412, 0.779, 0.1235], ["C", "2i", 0.258, 0.2438, 0.3932], ["C", "2i", 0.31, 0.6888, 0.5876], ["C", "2i", 0.3356, 0.2206, 0.4846], ["C", "2i", 0.3589, 0.7604, 0.4103], ["C", "2i", 0.3874, 0.6624, 0.6769], ["C", "2i", 0.3958, 0.3041, 0.3135], ["C", "2i", 0.4455, 0.7454, 0.5061], ["O", "2i", 0.0555, 0.3234, 0.7559], ["O", "2i", 0.0641, 0.6742, 0.7675], ["O", "2i", 0.131, 0.3399, 0.0176], ["O", "2i", 0.1486, 0.0533, 0.8613], ["O", "2i", 0.1559, 0.7301, 0.4119], ["O", "2i", 0.2023, 0.1687, 0.561], ["O", "2i", 0.2855, 0.0162, 0.0604], ["O", "2i", 0.3307, 0.6124, 0.8641], ["O", "2i", 0.3804, 0.7096, 0.1335], ["O", "2i", 0.468, 0.7965, 0.3344], ["S", "2i", 0.1986, 0.5657, 0.7734]], "relaxed_in": "r²SCAN+U+rVV10 (U = 2.3 eV on Co)", "starting_structure": "a measured one from the Crystallography Open Database"}, "ground_state": {"method": "r²SCAN+U+rVV10", "program": "dft", "energy_above_hull_meV_per_atom": 102, "magnetic_order": "ferromagnetic", "kind_of_order_is_decided_in_this_method": false}, "notes_on_the_results": {"notes": ["By Löwdin's projections, Co's d orbitals hold 7.20 electrons, and dxy + dx²−y² − (dxz + dyz)/2 − dz² is +0.40, with z along the axis of Vzz. These counts move charge from anions to cations, so they compare only between sites with like neighbours, and to about 0.03 electron. A positive imbalance makes Vzz more positive, but uneven p orbitals, which aren't counted, often outweigh it.", "Where the asymmetry is near 1, Vzz's sign and axis say little.", "The remaining notes are on the crystal's structure and ground state.", "Its volume ends 6% smaller than in the measured structure from which it began. The calculation leaves out thermal and zero-point expansion.", "The magnetic order is undecided, since the lowest states are too close to rank with confidence.", "The electrons with a U may settle in several states, and this is the lowest that a search found in this cell."]}, "run_times": {"this_property": ["r²SCAN+U+rVV10 single point with electric field gradients (63 atoms, 96 k-points, spin-polarised): 97 s on 16 vCPUs (AMD EPYC).", "r²SCAN+U+rVV10 single point (63 atoms, 96 k-points, spin-polarised): 2.6 min on 16 vCPUs (AMD EPYC).", "Together these used 67 vCPU-minutes."]}}